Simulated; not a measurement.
{"formula": "RuRh2Al8", "space_group": "Immm", "property": "optical response and colour of a metal", "method": {"name": "r²SCAN", "program": "dft", "known_error": "In our tests on 21 metals, its reflectance near 633 nm missed the measured one by 4 percentage points in the median, but by 19 to 28 in copper, TiN and AuAl₂, and in an earlier test by 38 in VN."}, "notes": ["The spectrum is that of independent particles, without local fields or spin–orbit coupling. The free electrons' damping isn't calculated, but taken as 0.1 eV. The transitions between bands are smeared by 0.1 eV, and their lifetimes, which would smooth peaks and dips, are left out.", "A reflectance is a flat surface's at normal incidence, and the colour is that of its mirror reflection in daylight. They and ε are means over polarisations. The film is free-standing and has that mean ε, and the sunlight is AM1.5G. The sphere is far smaller than the wavelength, and a value for a range is a mean over photon energy. The dip is the lowest clear local minimum from 390 to 750 nm, and its place is only rough.", "The lowest plasmon is taken as the first energy at which ε₁ rises through zero with an ε₂ under 2, or under 5 if that zero is sharp. The strongest peak of energy loss can lie far higher. Over 8 eV ε₁ often grazes zero, so the plasmon can be many eV wide, and another zero could have counted. Its energy hasn't been tested against measurement."], "structure": {"cell": {"a": 4.071, "b": 7.325, "c": 10.861}, "sites": [["Ru", "2a", 0, 0, 0], ["Rh", "4i", 0, 0, 0.3011], ["Al", "4h", 0, 0.1859, 0.5], ["Al", "4j", 0.5, 0, 0.1404], ["Al", "8l", 0, 0.2802, 0.1599]], "relaxed_in": "r²SCAN", "starting_structure": "a calculated one from the Alexandria database"}, "values": {"unscreened_plasma_energy_of_free_electrons_eV": 3.66, "least_unscreened_plasma_energy_over_polarisations_eV": 3.0, "polarisation_of_plasmon_and_onset": "along a", "lowest_plasmon_eV": 18.51, "interband_onset_eV": null, "reflectance_percent": {"450 nm": 46, "550 nm": 42, "633 nm": 39, "650 nm": 39}, "permittivity_at_633_nm": {"ε1": 11, "ε2": 12}, "dip_in_reflectance": {"wavelength_nm": 650, "reflectance_percent": 39}, "interband_ε2": {"0.5 eV": 37, "0.75 eV": 22, "1 eV": 15, "1.25 eV": 12, "1.5 eV": 11, "2 eV": 12, "3 eV": 19, "5 eV": 15}, "colour_CIELAB": {"L*": 71, "a*": -1, "b*": -5, "C*": 5}, "sunlight_absorbed_by_an_opaque_piece_percent": 53, "daylight_through_a_10_nm_film_percent": 30, "width_of_hyperbolic_range_eV": 0.0, "absorption_of_a_small_sphere_in_water_um2_per_um3": {"400 to 700 nm": 9.0, "700 to 1350 nm": 6.7}, "mean_interband_ε2_from_800_to_2500_nm": 17}, "ground_state": {"method": "r²SCAN", "program": "dft", "energy_above_hull_meV_per_atom": 70, "magnetic_order": "none"}, "notes_on_the_results": {"notes": ["The free electrons' plasma energy is 3.66 eV (4.3 along a, 3.0 along b and 3.5 along c). The plasmon is given for light polarised along a, where the crystal conducts best. That polarisation's ε₁ first rises through zero at 1.73 eV, but with an ε₂ of 9.3 that is too damped to count as a plasmon. The lowest zero that is sharp, or has little loss, is the plasmon at 18.51 eV.", "Up to 8 eV, the mean ε₂ of the transitions between bands has a local peak of 20 at 3.2 eV. For light polarised along a, the ε₂ of the transitions between bands is already over 1 at 0.3 eV, the lowest energy that is looked at, so no onset is given. A clear window, in which it stays under 1 just above the plasmon, is looked for only where the plasmon lies under 5 eV.", "At 633 nm, by axis, ε is 4.9 + 7.5i along a, 14 + 16i along b and 15 + 12i along c. Depending on the polarisation, it reflects 31% along a, 45% along b and 42% along c, a contrast of 14 points.", "Between 0.5 and 5 eV, a small sphere of it in water absorbs with its most prominent peak at 1.77 eV, where its cross-section for each volume is 9.2 μm² per μm³ and ε is 0.68 + 8.7i for the polarisation that absorbs most. By 5 eV that cross-section has risen further, to 36. The sphere's plasmon needs ε₁ near −3.5 and a small ε₂.", "From 0.69 eV to 1.72 eV, ε₁ is negative for one polarisation and positive for another, and that is the widest of several such stretches. But to count as hyperbolic it has to be larger in size than ε₂ in both, and no such range is 0.05 eV wide. Within that stretch it comes nearest at 1.08 eV, where ε is −19 + 20i along a, 13 + 13i along b and 3.0 + 7.5i along c."]}, "run_times": {"this_property": ["r²SCAN single point with independent-particle optics (11 atoms, 384 k-points, 96-point k-mesh for the optics, 103 bands, k·p interpolation between the k-points): 1.7 min on 4 vCPUs (Intel Xeon)."]}}